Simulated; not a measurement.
{"material": "amorphous SiO₂/largely crystalline HfO₂ with an oxide layer of Ra, at 3.6×10¹⁴ cations/cm²", "family": "thinner and thicker dipole layers between amorphous silica and largely crystalline hafnia", "design": {"dopant": "Ra", "codopant": null, "share": 50, "cations": 4}, "added_cations_1e14_per_cm2": {"Ra": 3.63}, "method": "Learned potentials made this structure. NEP89 quenched the two films, and PET-MAD relaxed them, and then, with every mass set to 25 u, melted the middle of the stack at 5000 K, held it at 3200 K for 4.5 ps, cooled it to 1400 K in 9 ps and then to 100 K, and relaxed it. r²SCAN at 500 eV (PAW, Γ point, dipole correction) then relaxed it for up to 12 steps, towards 0.12 eV/Å. Atoms tagged 0 stayed where the potentials put them, and those tagged 2 moved as one body. The undoped stacks' and crystalline oxides' values were calculated beforehand in the DFT code, with the same PAW files. A threshold shift is the vacuum step of a blank, which is the same stack with a layer of HfO₂, less this stack's. The blank's layer has as many cations as this one. What HSE06 adds to the blank is taken from a blank with eight. No cell was tested for whether bonds still join the silica to the hafnia.", "check_against_measurements": "At this dose the method failed its check. With La, Al and Y, mean shifts from the blank were 0.165 V off, where predicting no shift gives 0.166, though the three came out in the measured order. From the stack with no layer, which wasn't the check's zero, they were 0.05 V off. The measured values were interpolated or scaled from other doses, and the other elements and quantities are unchecked at this one. No measured shift was compared for Ra.", "limits": "There is no silicon channel, gate metal or fixed charge, and the layer was put at the interface by hand. The potentials have no explicit long-range electrostatics. PET-MAD's energies favour large dipoles more than r²SCAN's do, so it probably exaggerates differences between layers. The slab's free faces can set its gap. The melt's height is fixed by an assumed volume for each oxide, which the added thickness mostly repeats.", "note": "This is one small glass. Its step scatters from glass to glass by 0.6 to 1.2 V, depending on the layer, so only the mean of many is a prediction. A state's shares are as the DFT code divides it among the atoms, and another division would give other shares.", "zero_of_the_shifts": "The blank only adds HfO₂ to HfO₂, which should shift nothing, yet its vacuum step lies 0.21 ± 0.05 V from that of the stack with no layer, for an unknown cause. So the zero of these shifts is unsure by about that much, and those from the blank were mostly more negative than the measured ones.", "threshold_shift_of_all_cells_V": {"mean": -0.875, "standard_error": 0.082, "cells": 128, "mean_from_the_stack_with_no_layer": -0.662}, "r2SCAN": {"vacuum_step_hafnia_less_silica_eV": -1.579, "slab_gap_eV": 3.855, "highest_filled_state_shares": {"Si": 0.05, "O": 0.92, "Hf": 0.0, "Ra": 0.03}, "lowest_empty_state_shares": {"Si": 0.0, "O": 0.4, "Hf": 0.59, "Ra": 0.01}, "threshold_shift_V": -0.228, "largest_force_left_eV_per_angstrom": 0.07, "dopants": {"Ra": {"effective_coordination_number": 5.25, "oxygen_bond_angstrom": 2.767, "share_of_its_oxygens_on_Si": 0.47, "share_of_its_oxygens_on_Hf": 0.67}}, "Si_O_Si_bridges": 45, "oxygens_on_one_Si": 6, "O_O_bonds": 0}, "structure_from_the_learned_potentials": {"cell_angstrom": [10.5, 10.5, 28.0], "elements": "Si O O Si O O Si O O O O O O O O O O O Si Si O Si O O O O Si Si O O Si O O Si Si O Si O Si Si O O O O Si Si O O O O O O O Si Si O O O Si Si Si O O Si O O O Si O O O Si O Hf Hf O Hf O O O Hf O O Hf O O O O O O Hf Hf Hf O O O O Hf O Hf Hf O O Hf Hf O O Hf O Hf Hf O Hf O Hf O Hf O O O O O Hf O O Hf O O O Hf O O O O O O O O O O O Hf O Hf O Ra O O O Ra Ra Ra", "tags": "11011001011100100110111101100100010001010000011110010010001101101000101011122212211221222112121122221112122112222112111122112212112121122122111211111111", "positions_angstrom": [[4.076, 9.867, 11.366], [3.516, 6.864, 9.543], [6.627, 9.704, 5.292], [9.341, 1.899, 11.881], [7.504, 6.163, 12.33], [6.718, 4.893, 7.486], [4.509, 2.993, 8.199], [5.891, 2.898, 9.026], [7.6, 8.615, 7.584], [0.083, 0.765, 11.995], [5.181, 5.914, 11.308], [6.912, 9.764, 10.09], [5.556, 5.339, 5.149], [1.045, 4.351, 5.81], [4.034, 9.823, 9.764], [8.348, 3.036, 8.149], [1.243, 9.675, 5.423], [7.378, 4.709, 10.096], [1.023, 6.1, 11.092], [0.204, 8.68, 6.199], [4.127, 8.289, 11.806], [6.959, 10.328, 11.638], [2.698, 0.109, 11.894], [0.801, 7.232, 9.956], [4.457, 6.346, 7.268], [7.915, 1.157, 11.598], [3.856, 6.812, 11.112], [7.862, 9.688, 6.369], [9.864, 2.401, 6.112], [0.98, 4.645, 10.364], [4.021, 10.445, 8.309], [7.293, 3.114, 5.701], [2.915, 6.08, 5.176], [0.684, 3.154, 9.789], [3.371, 5.82, 8.331], [4.822, 3.277, 6.62], [7.117, 3.914, 8.73], [9.772, 2.736, 10.526], [1.555, 5.878, 6.065], [6.824, 6.012, 10.922], [3.652, 4.265, 8.748], [3.831, 10.454, 5.188], [1.917, 5.953, 7.646], [3.85, 1.557, 8.398], [6.113, 4.17, 6.147], [1.359, 0.535, 11.022], [6.928, 7.2, 9.789], [10.447, 6.375, 12.277], [5.345, 0.193, 11.919], [1.891, 1.73, 6.041], [5.171, 9.845, 7.327], [1.71, 1.995, 10.378], [8.015, 0.734, 6.857], [0.844, 2.901, 6.546], [10.464, 6.451, 13.899], [9.223, 9.119, 5.691], [2.683, 10.059, 7.473], [0.941, 3.118, 8.159], [0.199, 8.615, 9.376], [7.616, 8.555, 9.245], [2.395, 0.167, 5.986], [2.508, 6.21, 11.792], [1.238, 7.337, 14.464], [8.362, 2.306, 6.678], [1.03, 9.839, 10.03], [4.749, 7.971, 5.269], [0.517, 7.113, 5.808], [4.431, 6.442, 5.654], [9.148, 8.629, 9.77], [0.293, 8.938, 7.806], [9.34, 2.526, 13.353], [5.069, 9.499, 5.728], [0.22, 5.882, 16.918], [1.853, 9.045, 15.545], [4.159, 0.405, 17.231], [3.822, 9.102, 21.032], [4.939, 7.353, 21.321], [6.304, 0.35, 22.793], [2.707, 9.454, 17.66], [3.82, 5.607, 21.032], [4.937, 0.352, 21.318], [3.393, 10.48, 15.414], [2.407, 4.775, 17.686], [7.603, 9.096, 22.421], [3.822, 2.104, 21.03], [10.31, 7.354, 19.116], [9.072, 5.599, 21.032], [6.348, 2.096, 20.834], [8.747, 0.346, 22.843], [3.179, 7.24, 15.92], [9.055, 7.312, 17.183], [2.354, 9.1, 22.425], [1.969, 5.604, 15.707], [3.498, 3.854, 22.844], [2.374, 7.244, 18.859], [0.297, 8.706, 16.88], [8.747, 3.845, 22.842], [4.937, 3.855, 21.318], [8.752, 7.348, 22.849], [7.599, 2.096, 22.419], [6.577, 2.086, 18.781], [0.552, 4.954, 14.393], [5.018, 5.669, 17.298], [2.351, 2.103, 22.42], [4.016, 7.522, 17.738], [1.055, 3.853, 22.794], [9.074, 9.096, 21.032], [1.079, 8.972, 18.743], [7.686, 0.479, 18.538], [10.191, 7.348, 21.324], [10.187, 3.848, 21.319], [1.102, 9.091, 20.841], [7.602, 5.597, 22.421], [7.913, 8.877, 16.808], [6.785, 9.173, 18.609], [3.503, 7.355, 22.851], [0.911, 2.119, 18.41], [7.684, 5.9, 16.836], [7.392, 9.401, 12.878], [5.06, 3.793, 19.149], [6.35, 9.094, 20.837], [6.31, 7.348, 22.795], [4.118, 3.76, 17.306], [2.872, 2.005, 17.786], [6.305, 3.851, 22.793], [2.351, 5.603, 22.424], [5.419, 2.099, 16.984], [1.098, 2.096, 20.836], [0.106, 3.846, 19.152], [1.008, 5.648, 18.783], [6.35, 5.598, 20.836], [5.304, 7.366, 19.239], [1.1, 5.597, 20.839], [3.329, 4.15, 15.407], [0.274, 0.32, 19.074], [3.498, 0.354, 22.843], [9.071, 2.095, 21.029], [5.271, 9.092, 17.195], [1.06, 7.347, 22.8], [1.056, 0.352, 22.794], [0.184, 2.236, 16.644], [6.638, 5.602, 18.617], [7.785, 7.36, 18.865], [10.188, 0.347, 21.319], [5.117, 0.376, 19.131], [6.402, 7.296, 14.196], [0.777, 10.262, 14.564], [7.576, 3.77, 18.453], [9.157, 6.892, 14.753], [1.946, 2.01, 14.178], [8.843, 3.883, 15.678], [8.825, 10.462, 14.882]]}, "structure_after_r2SCAN": {"cell_angstrom": [10.5, 10.5, 28.0], "elements": "Si O O Si O O Si O O O O O O O O O O O Si Si O Si O O O O Si Si O O Si O O Si Si O Si O Si Si O O O O Si Si O O O O O O O Si Si O O O Si Si Si O O Si O O O Si O O O Si O Hf Hf O Hf O O O Hf O O Hf O O O O O O Hf Hf Hf O O O O Hf O Hf Hf O O Hf Hf O O Hf O Hf Hf O Hf O Hf O Hf O O O O O Hf O O Hf O O O Hf O O O O O O O O O O O Hf O Hf O Ra O O O Ra Ra Ra", "tags": "11011001011100100110111101100100010001010000011110010010001101101000101011122212211221222112121122221112122112222112111122112212112121122122111211111111", "positions_angstrom": [[4.127, 9.867, 11.337], [3.583, 6.859, 9.537], [6.627, 9.704, 5.292], [9.373, 1.928, 11.779], [7.646, 6.18, 12.28], [6.718, 4.893, 7.486], [4.509, 2.993, 8.199], [5.888, 2.905, 9.027], [7.6, 8.615, 7.584], [0.049, 0.726, 11.883], [5.266, 5.915, 11.318], [7.0, 9.816, 10.028], [5.556, 5.339, 5.149], [1.045, 4.351, 5.81], [4.072, 9.788, 9.739], [8.348, 3.036, 8.149], [1.243, 9.675, 5.423], [7.409, 4.718, 10.075], [1.135, 6.104, 11.02], [0.204, 8.68, 6.199], [4.178, 8.295, 11.795], [7.023, 10.398, 11.568], [2.748, 0.116, 11.838], [0.91, 7.211, 9.866], [4.457, 6.346, 7.268], [7.906, 1.279, 11.514], [3.954, 6.813, 11.103], [7.862, 9.688, 6.369], [9.864, 2.401, 6.112], [1.079, 4.63, 10.349], [4.021, 10.445, 8.309], [7.293, 3.114, 5.701], [2.915, 6.08, 5.176], [0.739, 3.152, 9.775], [3.371, 5.82, 8.331], [4.822, 3.277, 6.62], [7.117, 3.914, 8.73], [9.805, 2.769, 10.441], [1.555, 5.878, 6.065], [6.898, 6.028, 10.919], [3.652, 4.265, 8.748], [3.831, 10.454, 5.188], [1.917, 5.953, 7.646], [3.85, 1.557, 8.398], [6.113, 4.17, 6.147], [1.384, 0.508, 10.995], [6.936, 7.222, 9.786], [10.56, 6.457, 12.172], [5.401, 0.207, 11.844], [1.891, 1.73, 6.041], [5.171, 9.845, 7.327], [1.739, 1.982, 10.375], [8.015, 0.734, 6.857], [0.844, 2.901, 6.546], [10.784, 6.554, 13.77], [9.223, 9.119, 5.691], [2.683, 10.059, 7.473], [0.941, 3.118, 8.159], [0.241, 8.589, 9.366], [7.657, 8.553, 9.241], [2.395, 0.167, 5.986], [2.607, 6.175, 11.754], [1.62, 7.407, 14.214], [8.362, 2.306, 6.678], [1.088, 9.807, 10.004], [4.749, 7.971, 5.269], [0.517, 7.113, 5.808], [4.431, 6.442, 5.654], [9.194, 8.558, 9.768], [0.293, 8.938, 7.806], [9.473, 2.583, 13.225], [5.069, 9.499, 5.728], [0.639, 5.981, 16.667], [2.25, 9.137, 15.265], [4.556, 0.489, 16.932], [4.297, 9.171, 20.748], [5.414, 7.422, 21.037], [6.779, 0.42, 22.509], [3.123, 9.55, 17.412], [4.295, 5.676, 20.749], [5.412, 0.421, 21.034], [3.782, 10.581, 15.155], [2.828, 4.858, 17.413], [8.078, 9.165, 22.138], [4.297, 2.173, 20.747], [10.739, 7.431, 18.858], [9.547, 5.668, 20.749], [6.823, 2.165, 20.551], [9.222, 0.415, 22.56], [3.592, 7.313, 15.646], [9.462, 7.398, 16.896], [2.829, 9.17, 22.142], [2.374, 5.686, 15.44], [3.973, 3.923, 22.561], [2.785, 7.325, 18.582], [0.698, 8.802, 16.611], [9.222, 3.914, 22.559], [5.412, 3.924, 21.035], [9.227, 7.417, 22.566], [8.074, 2.165, 22.135], [6.979, 2.16, 18.485], [0.885, 5.043, 14.196], [5.414, 5.748, 17.022], [2.826, 2.172, 22.137], [4.419, 7.61, 17.47], [1.53, 3.922, 22.511], [9.548, 9.165, 20.748], [1.492, 9.049, 18.454], [8.102, 0.563, 18.268], [10.666, 7.417, 21.04], [10.662, 3.917, 21.036], [1.577, 9.16, 20.558], [8.077, 5.666, 22.138], [8.295, 8.95, 16.561], [7.201, 9.247, 18.317], [3.978, 7.424, 22.568], [1.337, 2.186, 18.132], [8.056, 5.99, 16.577], [7.536, 9.498, 12.775], [5.486, 3.863, 18.869], [6.825, 9.163, 20.554], [6.785, 7.417, 22.511], [4.52, 3.831, 17.01], [3.288, 2.093, 17.519], [6.78, 3.92, 22.509], [2.826, 5.672, 22.141], [5.824, 2.176, 16.691], [1.573, 2.165, 20.553], [0.554, 3.913, 18.885], [1.428, 5.723, 18.501], [6.824, 5.667, 20.553], [5.724, 7.446, 18.957], [1.575, 5.666, 20.555], [3.712, 4.216, 15.139], [0.704, 0.395, 18.823], [3.972, 0.423, 22.559], [9.546, 2.164, 20.745], [5.668, 9.167, 16.907], [1.535, 7.416, 22.516], [1.531, 0.422, 22.51], [0.603, 2.254, 16.385], [7.054, 5.678, 18.322], [8.208, 7.431, 18.61], [10.662, 0.416, 21.036], [5.551, 0.445, 18.855], [6.72, 7.415, 14.22], [1.185, 10.305, 14.277], [7.995, 3.837, 18.18], [9.545, 7.081, 14.655], [2.171, 2.179, 13.935], [9.199, 3.921, 15.488], [9.221, 10.53, 14.656]]}, "run_times": ["melt and quench of 2 cells with the learned potential PET-MAD, 64 runs (152 atoms): 1,861 to 4,522 s each on 4 vCPUs (AMD EPYC, Intel Xeon).", "r²SCAN relaxation, 128 runs (152 atoms): 225 to 1,373 s each on 16 vCPUs (AMD EPYC, Intel Xeon).", "HSE06 single point, 4 runs (152 atoms): 377 to 443 s each on 16 vCPUs (AMD EPYC)."]}